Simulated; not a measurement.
{"series": "Capture at the levels of O_N in cubic BN", "what_changes": "the charge", "about": "These values are gathered from the members' own records, and the series may have further members that aren't given here. A pair of members is compared in the methods that have both. The methods disagree on it if two put it in opposite orders, each by more than any stated margin, and it's otherwise too close to tell if one is within that margin. Signs are counted likewise. A percentage is null where the mean size is within the margin. Agreement between methods doesn't show that they're right.", "quantities": [{"quantity": "the level above the valence band, in eV", "methods_and_checks": ["DFT, in supercells of 120 to 224 sites, with the screened hybrid HSE06, r²SCAN with 1/ε∞ of exact exchange (DD-r²SCAN), the middle-range hybrid HISS and plain r²SCAN. Each has its own band edges and its own curves, along the line between the two charges' minima. A small v is a vacancy. HSE06's levels passed their lab check, missing 55 measured ones, mostly in Si, Ge and GaN, by 0.13 eV on average (10% of the gap), while HISS's and r²SCAN's failed it. HSE06's differences within a host missed by 0.14 eV, nearly their own mean size, its only three in oxides were about 0.4 eV too shallow, and no gate oxide or silicon nitride was checked."], "members": [{"member": "(+1/0)", "note": "0 is never the stable charge. Its own record has further notes.", "HSE06": 5.42, "DD-r²SCAN": 5.88, "HISS": 6.06, "r²SCAN": 4.77}, {"member": "(0/-1)", "note": "0 is never the stable charge.", "HSE06": 5.4, "DD-r²SCAN": 5.86, "HISS": 5.88, "r²SCAN": 4.87}], "agreement": {"margin": 0.03, "all methods": {"on_each_member's_sign": {"agree": 2, "disagree": 0}, "on_each_pair's_order": {"agree": 0}}, "DD-r²SCAN against HSE06": {"on_each_member's_sign": {"agree": 2, "disagree": 0}, "on_each_pair's_order": {"agree": 0, "disagree": 0}, "mean_difference": 0.46, "mean_absolute_difference_as_percent_of_the_mean_size": 8.5, "mean_absolute_difference_in_changes_between_members_as_percent_of_their_mean_size": null}, "HISS against HSE06": {"on_each_member's_sign": {"agree": 2, "disagree": 0}, "on_each_pair's_order": {"agree": 0, "disagree": 0}, "mean_difference": 0.56, "mean_absolute_difference_as_percent_of_the_mean_size": 10.4, "mean_absolute_difference_in_changes_between_members_as_percent_of_their_mean_size": null}, "r²SCAN against HSE06": {"on_each_member's_sign": {"agree": 2, "disagree": 0}, "on_each_pair's_order": {"agree": 0, "disagree": 0}, "mean_difference": -0.59, "mean_absolute_difference_as_percent_of_the_mean_size": 10.9, "mean_absolute_difference_in_changes_between_members_as_percent_of_their_mean_size": null}}}, {"quantity": "the mean of the two charges' relaxation energies, in eV", "methods_and_checks": ["DFT, in supercells of 120 to 224 sites, with the screened hybrid HSE06, r²SCAN with 1/ε∞ of exact exchange (DD-r²SCAN), the middle-range hybrid HISS and plain r²SCAN. Each has its own band edges and its own curves, along the line between the two charges' minima. A small v is a vacancy. These missed their lab check: 20 in HSE06, mostly in GaN, were too large by 0.17 eV on average (53% of their mean), as an offset and not a factor, though changes within a host were good to 28%."], "members": [{"member": "(+1/0)", "note": "0 is never the stable charge. Its own record has further notes. HSE06's, DD-r²SCAN's, HISS's and r²SCAN's rest on an extended curve.", "HSE06": 0.95, "DD-r²SCAN": 1.08, "HISS": 1.16, "r²SCAN": 0.9}, {"member": "(0/-1)", "note": "0 is never the stable charge. HSE06's and r²SCAN's rest on an extended curve.", "HSE06": 1.53, "DD-r²SCAN": 1.65, "HISS": 1.78, "r²SCAN": 1.43}], "agreement": {"margin": 0.03, "all methods": {"on_each_member's_sign": {"agree": 2, "disagree": 0}, "on_each_pair's_order": {"disagree": 0}}, "DD-r²SCAN against HSE06": {"on_each_member's_sign": {"agree": 2, "disagree": 0}, "on_each_pair's_order": {"disagree": 0}, "mean_difference": 0.125, "mean_absolute_difference_as_percent_of_the_mean_size": 10.1, "mean_absolute_difference_in_changes_between_members_as_percent_of_their_mean_size": 1.7}, "HISS against HSE06": {"on_each_member's_sign": {"agree": 2, "disagree": 0}, "on_each_pair's_order": {"disagree": 0}, "mean_difference": 0.23, "mean_absolute_difference_as_percent_of_the_mean_size": 18.5, "mean_absolute_difference_in_changes_between_members_as_percent_of_their_mean_size": 6.9}, "r²SCAN against HSE06": {"on_each_member's_sign": {"agree": 2, "disagree": 0}, "on_each_pair's_order": {"disagree": 0}, "mean_difference": -0.075, "mean_absolute_difference_as_percent_of_the_mean_size": 6.0, "mean_absolute_difference_in_changes_between_members_as_percent_of_their_mean_size": 8.6}}}, {"quantity": "the classical barrier to capturing an electron, in eV, where the level is in the gap and the curves give one under 2.5", "methods_and_checks": ["DFT, in supercells of 120 to 224 sites, with the screened hybrid HSE06, r²SCAN with 1/ε∞ of exact exchange (DD-r²SCAN), the middle-range hybrid HISS and plain r²SCAN. Each has its own band edges and its own curves, along the line between the two charges' minima. A small v is a vacancy. These missed their lab check: half of 16 in HSE06 were 0.12 to 2.3 eV where the measured activation energy is under 0.09, so a high one doesn't show that the real capture is slow."], "members": [{"member": "(+1/0)", "note": "0 is never the stable charge. Its own record has further notes. HSE06's, DD-r²SCAN's, HISS's and r²SCAN's rest on an extended curve.", "HSE06": 0.1, "DD-r²SCAN": 0.02, "HISS": 0.09}, {"member": "(0/-1)", "note": "0 is never the stable charge.", "HSE06": 0.33, "DD-r²SCAN": 0.15, "HISS": 0.31, "r²SCAN": 0.45}]}]}